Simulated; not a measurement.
{"fragment": "COOH", "formula": "CHO2", "face": "CoSi₂(110)", "about": "Part of a network of reactions for the thermal atomic layer deposition of CoSi2 on itself. The slab was cut from the crystal at rev-vdW-DF2's lattice (a = 5.349 Å), and is 7.6 Å thick, with its lowest 60% of atoms held and Co and Si outermost. In rev-vdW-DF2 its surface energy is 16% above that of the lowest face that was tried, (111), at chemical potentials midway between those of the film's equilibria with its two neighbouring solids. In rev-vdW-DF2's tests of this slab with Cl, CO and an adatom, a finer k-mesh than the energies' moved an energy of adsorption by up to 0.03 eV (1.8%), a wider cell (where the site was the same) by 0.02 eV (1.3%), and more held layers by 0.03 eV (1.8%), where the percentages are of those energies' mean size.", "method": "Plane-wave PAW DFT. rev-vdW-DF2 made the structures and vibrations, from starts that learned potentials proposed, and r²SCAN+rVV10, optB88-vdW and RPBE are single points on those structures. optB88-vdW is close kin to rev-vdW-DF2, so their agreement shows little, and RPBE has no dispersion, so it binds large fragments too weakly. A star marks what is adsorbed. Each fragment is alone in its cell on a clean face, where a film that grows is crowded and rough. Energies are electronic, with no zero-point energy unless they say so. The slab is Co30Si60, with its lowest 54 atoms held, in a cell of 1.21 nm² by 22.5 Å, with a dipole correction. Its k-mesh is 2×2 shifted for structures and 3×3 shifted for energies, which are extrapolated from a Gaussian smearing of 0.2 eV. Each energy had a search for lower electronic states. rev-vdW-DF2's also tested for a magnet, and the other methods have spin only where it found one. Free molecules and solids were relaxed in rev-vdW-DF2 too, in cells and meshes of their own, and each method has one cutoff for them and the slab. Atoms count as bonded within 1.22 times the sum of their covalent radii plus 0.1 Å, and hollows of different stacking aren't told apart. Wavenumbers are with the slab held still, so by the reduced mass the stretch of a bond to one of its atoms is too low, by up to about half where that atom is much the lighter.", "search": "The learned potential PET-MAD relaxed 112 starts, which were made by docking it at random sites. It then tried 64 changes to the lowest. Another learned potential relaxed 144 more starts. DFT relaxed 2 of the proposed structures.", "known_errors": ["Against 9 binding energies of H, O and small molecules on Ru, Rh and Ir, derived from measurements, the mean absolute error was 0.33 eV (29% of the mean size) in rev-vdW-DF2, 0.49 (43%) in r²SCAN+rVV10, 0.33 (29%) in optB88-vdW and 0.29 (25%) in RPBE. In rev-vdW-DF2, all of them were too strong. RPBE's error is mostly that of NH₃ and two alkanes, which it binds too weakly or not at all. In rev-vdW-DF2, 7 differences between them of over 0.2 eV (0.61 on average) were 25% off, and 100% had the right sign. So rev-vdW-DF2 missed our pass mark (0.2 eV and 25%, with differences under 50% off and 85% right in sign). Trends between faces are barely tested. No measured case had a halogen, a precursor or a large ligand, or was on Mo or a compound.", "A random 75 early fragments were searched again, about three times as hard and from another seed. In rev-vdW-DF2 that found a state over 0.1 eV lower (3% of a mean formation energy) in 6 of them, by at most 0.8 eV. The larger ones among them had had about 50 to 65 starts on PET-MAD, where later ones have 112."], "first_starts_that_became_something_else_on_PET-MAD": {"CO* + OH*": 12}, "formation_energy_eV": {"reaction": "2 H2O(g) + CH4(g) → COOH* + 3.5 H2(g)", "rev-vdW-DF2": 1.12, "r²SCAN+rVV10": 1.19, "optB88-vdW": 1.04, "RPBE": 1.89, "range": "0.85 eV, 65% of their mean size (0.15 eV without RPBE)", "signs": "agree"}, "in_rev-vdW-DF2": {"bonded": "O to 1 Si; C to 1 Co and 1 Si", "bonds_to_the_slab_Å": {"O1–Si(s)": [1.8], "C2–Co(s)": [1.86], "C2–Si(s)": [2.37]}, "own_bonds_Å": {"O1–C2": 1.31, "C2–O3": 1.33, "O3–H4": 0.98}, "bader_charge_e": -0.71, "bader_charges_e": {"O1": -1.3, "C2": 1.09, "O3": -1.08, "H4": 0.58}, "work_function_eV": {"clean": 5.09, "with_it": 4.96}, "d_band_centre_of_the_bonded_atoms_when_clean_eV": -1.17, "largest_move_of_a_slab_atom_Å": 0.21, "poses_and_their_eV_above_it_on_the_structures_mesh": [["O to 1 Si; C to 1 Co and 1 Si", 0.0], ["O to 1 Si; C to 1 Si", 0.07]], "structure_Å": "O1 0.00 0.00 1.63; C2 -0.35 -1.26 1.68; O3 -0.18 -1.77 2.90; H4 -0.45 -2.71 2.88; Si(s) -0.57 0.35 -0.04; Co(s) -1.01 -2.03 0.12"}, "run_times": ["a search for a fragment's poses with the learned potential PET-MAD (94 atoms): 781 s on 16 vCPUs (AMD EPYC).", "relaxations with a learned potential, and not DFT (94 atoms): 30 s on one shared H100.", "rev-vdW-DF2 relaxation of a slab, 3 runs (90 to 94 atoms): 25 to 168 s each on 16 vCPUs (AMD EPYC, Intel Xeon).", "rev-vdW-DF2 single point on a slab, with a search for lower electronic states, 4 runs (90 to 94 atoms): 28 to 781 s each on 16 vCPUs (AMD EPYC, Intel Xeon).", "r²SCAN+rVV10 single point on a slab, with a search for lower electronic states, 2 runs (90 to 94 atoms): 234 to 292 s each on 16 vCPUs (Intel Xeon).", "optB88-vdW single point on a slab, with a search for lower electronic states, 2 runs (90 to 94 atoms): 46 to 79 s each on 16 vCPUs (Intel Xeon).", "RPBE single point on a slab, with a search for lower electronic states, 2 runs (90 to 94 atoms): 50 to 97 s each on 16 vCPUs (Intel Xeon).", "rev-vdW-DF2 force constants of an adsorbate by finite differences in the DFT code (94 atoms): 446 s on 16 vCPUs (Intel Xeon)."]}